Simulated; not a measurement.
{"formula": "V2O5", "space_group": "Pmmn", "property": "point defect", "of": {"defect": "Nb on V's site"}, "method": {"name": "HSE06 supercell at one k-point, with the atoms held where r²SCAN+rVV10 left them after a search in PBEsol, and corrected for its size", "program": "VASP 6.6.1, with our DFT code for the band gap and the permittivities, and pydefect 0.10.1 for the correction", "known_error": "This sort of defect wasn't checked systematically, but donors' levels deeper than 0.1 eV were 0.3 eV from measured ones on average, and anion vacancies' 0.5 eV."}, "notes": ["Charges from +4 to −2 were calculated, in a supercell of 112 atoms whose images lie 11.0 Å apart. There, at one mean-value k-point, away from Γ, VASP relaxed 20 defect structures with PBEsol, and then, with r²SCAN+rVV10, the best at each charge that the defect held. A relaxation stops, often at its first step in the second functional, once it is predicted to gain under 4 meV more in the first or 8 meV in the second, and that gain is counted. One that runs out of steps may have up to 50 meV left. The size correction (after Kumagai and Oba) uses a static permittivity of 5 to 27 by axis.", "Where Nb has a partly filled d or f shell, its levels are less sure, since its structures and spins are r²SCAN's, and a hybrid too can misplace such a shell.", "An electron that might trap itself beside it wasn't sought. Only the nearest neighbours are listed, so longer bonds may be left out.", "In such a compound of V, HSE06's gap may be too wide as well as too narrow, and the levels' depths err with it.", "The remaining notes are on the crystal's structure and ground state.", "A real form can lie above another if it is made at high pressure or temperature. DFT can also misrank two forms, as r²SCAN puts rutile above anatase, and hcp Co above bcc.", "In our tests on thirteen oxides of pentavalent V, the gap in r²SCAN was from 13% narrower than the measured one to 30% wider, and more often wider."], "caution": "Some of these results are doubtful; see the notes after them.", "structure": {"origin_choice": 2, "cell": {"a": 3.535, "b": 11.563, "c": 4.222}, "sites": [["V", "4e", 0.25, 0.1018, 0.1119], ["O", "2a", 0.25, 0.25, 0.0065], ["O", "4e", 0.25, 0.1032, 0.4852], ["O", "4e", 0.25, 0.5687, 0.9962]], "relaxed_in": "r²SCAN+rVV10", "starting_structure": "a measured one from the Crystallography Open Database"}, "values": {"host_band_gap_eV": 3.26, "stable_charges": null, "transition_levels": [{"charges": "+3/0", "above_valence_band_eV": null, "below_conduction_band_eV": null}]}, "ground_state": {"method": "r²SCAN+rVV10", "program": "our DFT code", "energy_above_hull_meV_per_atom": 13, "magnetic_order": "none"}, "notes_on_the_results": {"notes": ["VASP then ran HSE06 on four of the defect's structures and on the perfect cell, with the atoms held. Those are the states that were stable in r²SCAN or might become so, and the hybrid hasn't tested any other charge. The valence-band top is the perfect cell's highest level, moved by r²SCAN's step from its k-point to the true top, and the gap of 3.3 eV is HSE06's by our DFT code.", "The study in r²SCAN has these doubts. The closed shell at a charge of +2 came out unstable beside a stable open one, from whose structure it wasn't started. So a lower form or spin of it may have been missed, and its energy and levels aren't settled. The hybrid ran only on its structures, so a level beside a charge of +2 isn't settled here either.", "As the Fermi level rises through the gap, the defect's charge seems to go from +3 to 0. (+3/0) isn't settled, and came out 0.95 eV above the valence-band top and 2.31 eV below the conduction-band bottom. It takes more than one electron at once (negative U), and there the charge +2 lies 0.08 eV higher and +1 lies 0.29 eV higher. No negative state was found to be stable in the gap.", "Counting from the valence-band top, the study from r²SCAN+rVV10's energies, in the same gap, has (+3/0) at 0.86 eV. Not all of that study's levels are settled.", "At a charge of 0, it has 5 O at 1.76 to 2.15 Å, where V had 5 O at 1.58 to 2.03 Å. At a charge of +3, with one unpaired electron and 93% of the atoms' spin on two O, it has 5 O at 1.84 to 2.11 Å, where V had 5 O at 1.58 to 2.03 Å (of which 1 O is now 2.26 Å away), and lies 1.0 Å off the site, and one O atom has moved 1.1 Å off its site.", "At a charge of +3, HSE06 leaves a force of 1.9 eV/Å, net of any in the perfect cell, on an atom, so that state might gain up to some tenths of an eV by relaxing.", "The remaining notes are on the crystal's structure and ground state.", "The crystal's relaxation began in space group Pmn2_1 with 14 atoms in the primitive cell, and ended within 0.03 Å of the higher symmetry of space group Pmmn.", "The crystal lies 13 meV per atom above another structure of this formula, one from our own calculations in space group P4/n."]}, "run_times": {"this_property": ["Our DFT code, r²SCAN single point, 2 runs (14 atoms): 6 s (48 k-points) and 9 s (224 k-points) on 4 vCPUs (AMD EPYC).", "Our DFT code, r²SCAN single point with band energies (14 atoms, 48 k-points, bands at 97 k-points): 7 s on 16 vCPUs (AMD EPYC).", "Our DFT code, r²SCAN single point with band energies, 3 runs (14 atoms): from 8 s (48 k-points, bands at 31 k-points) to 9 s (120 k-points, bands at 4 k-points) on 4 vCPUs (AMD EPYC), summing to 25 s.", "Our DFT code, HSE06 single point with band energies (14 atoms, 64 k-points, bands at 3 k-points): 49 s on 16 vCPUs (AMD EPYC).", "Our DFT code, r²SCAN DFPT Γ-point phonons, permittivity and Born charges with their ground state (14 atoms, 100 k-points, further k-points of its own for the field's response): 31 s on 16 vCPUs (AMD EPYC).", "pydefect, finite-size charge corrections, 32 runs: 2 to 13 s each on 4 vCPUs, summing to 2.1 min.", "Its runs, timed or not, include those on the perfect crystal, and the semilocal search for the defect's structures."]}}